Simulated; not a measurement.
{"formula": "NaEuMo2O8", "space_group": "I-4", "property": "refractive index and optical absorption", "method": {"name": "r²SCAN by independent particles, moved to HSE06's gap, without excitons, local fields, phonons or spin–orbit coupling", "program": "dft", "known_error": "We have no test on magnets, and in our tests on 54 other crystals with direct gaps over 1.2 eV, it missed the refractive index measured below the gap by 3% on average."}, "notes": ["Spin–orbit coupling, which is left out, splits a partly filled f shell, and may change the gap and this spectrum markedly.", "The onsets share the error of HSE06's gap. We have no test on trivalent europium, whose empty 4f level may set the gap, and in our tests on three chalcogenides of divalent europium, whose gaps start from 4f levels, HSE06 was 1 to 1.5 eV narrower than the measured gap.", "The remaining notes are on the crystal's structure and ground state.", "r²SCAN puts Eu's filled 4f levels too high, which narrows the gap of a compound of divalent Eu or closes it, and its volume can be 5% too small. It also binds trivalent Eu too weakly, by about 0.6 eV for each Eu atom beyond its usual error, in our test against measurement.", "Beside the open 4f shell of trivalent Ce, Eu or Yb, the gap in r²SCAN usually opens at the 4f levels, and was 4 to 8 times too narrow in our tests on five oxides.", "r²SCAN can choose the wrong magnetic order, or give one to a crystal that really has none."], "caution": "Some of these results are doubtful; see the notes after them.", "structure": {"cell": {"a": 5.24, "c": 11.325}, "sites": [["Na", "2a", 0, 0, 0], ["Eu", "2c", 0, 0.5, 0.25], ["Mo", "2b", 0, 0, 0.5], ["Mo", "2d", 0, 0.5, 0.75], ["O", "8g", 0.1462, 0.2392, 0.4117], ["O", "8g", 0.1568, 0.7416, 0.8329]], "relaxed_in": "r²SCAN", "starting_structure": "a calculated one from the Materials Project"}, "values": {"refractive_index_at_long_wavelengths": 2.03, "electronic_permittivity": 4.13, "refractive_index_at_589_nm": 2.09, "refractive_index_at_589_nm_by_polarisation": {"across c": 2.11, "along c": 2.05}, "birefringence_at_long_wavelengths": 0.057, "birefringence_at_589_nm": 0.067, "abbe_number": 19, "onset_of_direct_absorption_at_1_per_μm_eV": 3.11, "onset_above_band_gap_eV": 0.05, "onset_of_direct_absorption_at_10_per_μm_eV": 3.2, "direct_absorption_at_589_nm_per_μm": 0, "efficiency_of_an_ideal_solar_cell_0.5_μm_thick_by_direct_absorption_percent": 3.5}, "ground_state": {"method": "r²SCAN", "program": "dft", "energy_above_hull_meV_per_atom": 0, "magnetic_order": "ferromagnetic", "kind_of_order_is_decided_in_this_method": false}, "notes_on_the_results": {"notes": ["Every transition is moved up by 2.49 eV, which makes the least direct gap 3.05 eV, as in HSE06. That is also its band gap.", "The transition across r²SCAN's least direct gap, at Γ, is forbidden or nearly so: its Kane energy 2|p|²/m is under 0.01 eV. No transition at that point up to 3.0 eV higher has a mean Kane energy of 1 eV.", "The polarisations' onsets lie close together: their spread, from where one reaches 1 per μm to where all do, is 0.02 eV.", "Up to 10 eV, the mean ε₂, smoothed by 0.1 eV, has peaks of 1.5 at 3.3 eV, 0.40 at 4.5 eV and 6.9 at 7.3 eV.", "Sunlight (AM1.5G) offers 1.6 mA/cm² above the band gap of 3.05 eV, of which a film 500 nm thick on a mirror, with no reflection at its front, absorbs 1.4. With only the radiative loss of a perfect absorber with that gap, a film's efficiency would be 3.5%. That is as uncertain as the absorption near the edge.", "The shift exceeds the gap that it corrects, so the strength of the absorption near the edge is uncertain. Where that absorption is strong, the index is uncertain too, even at long wavelengths. In a magnet one shift for all transitions is crude, and those within an ion's own shell, which colour many such crystals, are missing. r²SCAN misplaces the f levels of Eu, so the transitions from or to them are unreliable.", "The remaining notes are on the crystal's structure and ground state.", "Its Eu has a moment of about 6 μB, which marks it as trivalent, or nearly so. The real trivalent ion has no moment in its ground state, since its orbital moment, which is left out here, cancels its spin. r²SCAN also puts its one empty majority-spin 4f level at or just above the Fermi level, which closes any real gap or makes it far too narrow.", "The magnetic order is undecided, since the lowest states are too close to rank with confidence."]}, "run_times": {"this_property": ["HSE06 single point with band energies (12 atoms, 4×4×4 k-mesh, bands at 1 k-point, spin-polarised): 21 s on 16 vCPUs (AMD EPYC).", "r²SCAN single point with independent-particle optics (12 atoms, 256 k-points, 111 bands, k·p interpolation between the k-points, spin-polarised): 2.6 min on 4 vCPUs (Intel Xeon).", "r²SCAN single point with independent-particle optics (12 atoms, 256 k-points, 1 k-point for the optics, 38 empty bands, spin-polarised): 2.8 min on 4 vCPUs (Intel Xeon).", "Together these used 27 vCPU-minutes."]}}